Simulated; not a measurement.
{"formula": "YVCo2Sb2", "space_group": "Pmn2_1", "property": "orbital make-up of the electronic states", "method": {"name": "r²SCAN, with Löwdin's projections of the states", "program": "our DFT code", "known_error": "In our tests on 61 crystals, our DFT code and VASP agreed within 0.05 eV on a centre and 1 point on a share nine times in ten, but another choice of orbitals often changes a share by 10 to 60% of itself, and typically moves a centre by 0.1 eV, or by 0.3 for an early metal's d and 0.7 for a metal's p."}, "notes": ["Our DFT code projects the states on free atoms' orbitals, made orthogonal by Löwdin's method, and our own script averages over energy, so counts and shares are approximate.", "A shell's centre is the mean energy of the middle 80% of its filled states, over all its element's atoms, and its marks are the means around their 10% and 90% points. Its count includes its share of the bonds, so a formally empty shell has one too.", "Energies are from the valence-band top, and states are counted down to −12 eV, or −17 for Y 4d, V 3d, Sb 5s and Sb 5p. A shell may have gaps between its marks, so its centre is a mean and needn't be a level. Weight in a distant band can pull a mark far out, and the centre too.", "The shares of the highest filled and the lowest empty state are means over any states that are degenerate with them. Those within 0.3 eV can differ, since a flatter band nearby can outweigh that state.", "The rest of the states lies in shells that aren't named, such as most elements' outer s, or in no orbital, as between the atoms. Most metals' empty p shells aren't projected on, so their neighbours' counts and shares take in part of that weight.", "The d shell of Y is wide enough to take in part of the neighbours' states, so its weight in the filled states can be too high.", "These states are calculated without spin–orbit coupling, which would split Sb 5p.", "The remaining notes are on the crystal's structure and ground state.", "r²SCAN puts the magnetic metals Cr, Fe and Co too low in energy beside many of their compounds, so one that has been made can seem unstable, most of all where that element is among its competing phases."], "caution": "The crystal's structure or ground state is in some doubt; see the notes after the results.", "values": {"filled_shells": {"Y 4d": {"electrons_per_atom": 2.3, "centre_eV": -2.21, "lower_mark_eV": null, "upper_mark_eV": -0.3}, "V 3d": {"electrons_per_atom": 3.9, "centre_eV": -1.69, "lower_mark_eV": -3.8, "upper_mark_eV": -0.4}, "Co 3d": {"electrons_per_atom": 8.0, "centre_eV": -1.42, "lower_mark_eV": -3.1, "upper_mark_eV": -0.5}, "Sb 5s": {"electrons_per_atom": 1.5, "centre_eV": -9.88, "lower_mark_eV": -10.6, "upper_mark_eV": -7.5}, "Sb 5p": {"electrons_per_atom": 3.7, "centre_eV": -3.33, "lower_mark_eV": -5.0, "upper_mark_eV": -0.9}}, "shares_within_0.3_eV_of_the_valence_band_top_percent": {"Co 3d": 47, "Y 4d": 18, "V 3d": 16, "Sb 5p": 13, "the rest": 6}, "shares_within_0.3_eV_of_the_conduction_band_bottom_percent": {"V 3d": 60, "Co 3d": 26, "Y 4d": 6, "Sb 5p": 5, "Sb 5s": 1, "the rest": 2}, "shares_of_the_highest_filled_state_percent": {"Co 3d": 57, "Y 4d": 16, "V 3d": 11, "Sb 5p": 10, "the rest": 7}, "shares_of_the_lowest_empty_state_percent": {"V 3d": 68, "Co 3d": 25, "Sb 5p": 3, "Y 4d": 2, "the rest": 1}}, "structure": {"cell": {"a": 4.255, "b": 8.574, "c": 6.067}, "sites": [["Y", "2a", 0, 0.1205, 0], ["V", "2a", 0, 0.6178, 0.0255], ["Co", "2a", 0, 0.3943, 0.275], ["Co", "2a", 0, 0.8294, 0.2239], ["Sb", "2a", 0, 0.1454, 0.4991], ["Sb", "2a", 0, 0.6165, 0.5311]], "relaxed_in": "r²SCAN", "starting_structure": "a calculated one from the Open Quantum Materials Database"}, "ground_state": {"method": "r²SCAN", "program": "our DFT code", "energy_above_hull_meV_per_atom": 118, "magnetic_order": "none"}, "notes_on_the_results": {"notes": ["Part of Y 4d lies far down, among the s bands, which pull its lower mark down to −7.4 eV, so that isn't given as a value.", "The remaining notes are on the crystal's structure and ground state.", "Without spin–orbit coupling, a narrow gap in r²SCAN of a compound of Sb, Te, Hg or Tl can be too wide as well as too narrow."]}, "run_times": {"this_property": ["Our DFT code, r²SCAN single point with density of states (12 atoms, 140 k-points, 819-point k-mesh for the density of states): 46 s on 16 vCPUs (AMD EPYC)."]}}